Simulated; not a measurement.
{"formula": "Mg2Pt", "space_group": "I4/mcm", "property": "dilute substitutional solute", "of": {"solute": "Mo"}, "method": {"name": "r²SCAN supercell, relaxed in a fixed cell and corrected for its strain", "program": "dft", "known_error": "In pure non-magnetic metals, plain r²SCAN missed 22 measured heats of solution by 0.13 eV on average and up to 0.5, 32 changes of volume by 0.6 Å³ and up to 3.8, with transition metals' the worst, and 18 bindings with a vacancy by 0.07 eV and up to 0.2, and all three heats at saturation were 0.3 to 0.7 eV too high; no compound was checked."}, "notes": ["One atom of Mo took the place of one of Mg or Pt in a supercell of 48 atoms that repeats every 10.6 Å, and the atoms were relaxed in the fixed cell. Each of two unlike sites was calculated.", "The values leave out spin–orbit coupling."], "structure": {"cell": {"a": 6.314, "c": 5.643}, "sites": [["Mg", "8h", 0.1829, 0.6829, 0], ["Pt", "4a", 0, 0, 0.25]], "relaxed_in": "r²SCAN", "starting_structure": "a calculated one from the Materials Project"}, "values": {"replaces": "Mg", "heat_of_solution_from_its_element_eV": 2.22, "chemical_potential_of_the_replaced_atom_for_that_heat_from_its_element_eV": -0.34, "heat_of_solution_at_saturation_eV": 2.22, "change_of_volume_Å3_per_solute_atom": -3.8, "solute_moment_μB": 2.1}, "ground_state": {"method": "r²SCAN", "program": "dft", "energy_above_hull_meV_per_atom": 0, "magnetic_order": "none"}, "notes_on_the_results": {"notes": ["Its heat of solution on Mg is 2.22 eV, counted from bcc Mo (space group Im-3m). That is for the growth of the host that favours the solute most, with a chemical potential, counted from the element at 0 K, of −0.34 eV for Mg, in equilibrium with solid Mg₃Pt₂ from our own calculations. The heat would be 2.66 eV on Pt, in the growth that favours each. So those differences needn't be site preferences. The Mo prefers the site of Mg to that of Pt by 0.59 eV where the host is grown poorest in Mg, and the site of Mg to that of Pt by 0.37 eV where it is poorest in Pt. None of the compounds of Mo that were calculated would form first in that growth, so the heat at saturation is the same. The higher the heat at saturation, the less dissolves.", "With the Mo on Mg, relaxing moves the nearest atoms: 4 Pt by under 0.01 Å; 2 Mg by 0.04 Å inwards. The Mo ends 0.14 Å off the site, and as nearest neighbours has 4 Pt at 2.74 Å and 5 Mg at 3.01 to 3.21 Å. By the cell's stress and the host's bulk modulus, each atom of Mo would shrink the crystal by 3.8 Å³, or 20% of a mean atom's volume. The Mo has a moment of 2.14 μB. A real solute's may fluctuate or be screened, which this calculation can't show, and its size and heat depend on it. The cell has a net moment of 3.02 μB, along the solute's.", "On Pt the Mo would change the volume by +6.0 Å³, has a moment of 1.67 μB, and has 2 Pt at 2.73 Å and 8 Mg at 2.78 Å.", "No site between the atoms was calculated. Each cell was relaxed again after the Mo had been pushed 0.3 Å off its place, so that no symmetry could hold it. That gained no more than 0.02 eV. A lower form may still have been missed. Zero-point motion and the entropy of vibrations are left out."]}, "run_times": {"this_property": ["Choice of a supercell: 3 s on 16 vCPUs (AMD EPYC).", "r²SCAN single point, 3 runs (6 atoms, 1,536 k-points): 15 to 17 s each on 4 vCPUs (Intel Xeon), summing to 48 s.", "r²SCAN single point, 4 runs (48 atoms, spin-polarised): from 72 s (3×3×3 k-mesh) to 7.7 min (192 k-points) on 16 vCPUs (Intel Xeon), summing to 16 min.", "r²SCAN relaxation in a fixed cell, 8 runs (48 atoms, 3×3×3 k-mesh): from 35 s (5 steps) to 5.8 min (spin-polarised, 6 steps) on 16 vCPUs (Intel Xeon), summing to 19 min.", "Together these used 9.4 vCPU-hours.", "Its runs, timed or not, include those on the perfect crystal, but not any shared ones behind its elements' energies and its competing phases."]}}